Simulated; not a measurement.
{"formula": "Hf4TaC5", "space_group": "R-3m", "property": "surface energy and work function", "of": {"face": "(0 0 0 1)", "termination": "half a plane of Ta, with C at 1.25 Å beneath it as cut"}, "method": {"name": "r²SCAN on a slab", "program": "dft", "known_error": "In our r²SCAN tests, work functions were 0.2 eV too low on average and up to 0.7 (37 faces of 16 crystals), and five elements' mean surface energies within 21% of measurement; compounds' are untested."}, "notes": ["The surface stress is rough: in our test on one face of a metal, it went from 0.8 to 1.9 N/m with the mesh and the thickness.", "The cut leaves half of one plane on each side, and a face that ends in a whole plane can have very different values.", "The cut breaks 32.8 Hf–Ta (3.23 Å), 32.8 Ta–C (2.26 Å) and 21.8 Ta–Ta (3.25 Å) bonds per nm², for the two new faces together.", "The slab is bare and stoichiometric. A learned potential (PET-OMat) chose its cut and starting positions, from which r²SCAN relaxed it. A reconstruction may have been missed, and no other thickness was tried.", "The values leave out spin–orbit coupling.", "The remaining notes are on the crystal's structure and ground state.", "Another structure of this formula, one from Alexandria in space group I4/m, lies 9 meV per atom below the crystal."], "structure": {"cell": {"a": 3.252, "c": 39.891}, "sites": [["Hf", "6c", 0, 0, 0.2002], ["Hf", "6c", 0, 0, 0.3993], ["Ta", "3a", 0, 0, 0], ["C", "3b", 0, 0, 0.5], ["C", "6c", 0, 0, 0.099], ["C", "6c", 0, 0, 0.302]], "relaxed_in": "r²SCAN", "starting_structure": "a calculated one, made by putting other elements into a structure from the Materials Project or the Crystallography Open Database and relaxing it with the learned potential PET-OMat", "slab": {"atoms": 20, "thickness_A": 13.3, "surface_cell": {"a": 3.25, "b": 5.63, "gamma": 90.0}}}, "values": {"surface_energy_J_per_m2": 4.33, "work_function_eV": 3.62, "tensile_surface_stress_averaged_over_directions_N_per_m": -2.9, "outer_atoms_move_out_from_slab_middle_A": {"Ta": -0.3}}, "ground_state": {"method": "r²SCAN", "program": "dft", "energy_above_hull_meV_per_atom": 12, "magnetic_order": "none"}, "notes_on_the_results": {"notes": ["Another cut of this face gives 4.89 J/m², as the mean of its two sides.", "Another cut of this face gives 4.23 J/m², as the mean of its two sides."]}, "run_times": {"this_property": ["The learned potential PET-OMat, first guess at the structure, which DFT may not use (10 atoms): 7 s on 4 vCPUs (Intel Xeon).", "The learned potential PET-OMat, screening and relaxations of candidate slabs, 3 runs (at most 112 atoms): from 29 s (1 face) to 2.1 min (14 faces) on 16 vCPUs (AMD EPYC), summing to 3.5 min.", "r²SCAN relaxation in a fixed cell, 6 runs (cell with vacuum): from 13 s (10 atoms, 144 k-points, 5 steps) to 3.4 min (80 atoms, 18 k-points, 6 steps) on 16 vCPUs (AMD EPYC), summing to 7.6 min.", "r²SCAN single point, 10 runs: from 18 s (10 atoms, 1,445 k-points) to 3.4 min (80 atoms, 45 k-points, cell with vacuum) on 16 vCPUs, summing to 12 min.", "r²SCAN single point (10 atoms, 289 k-points, cell with vacuum): 15 s on 4 vCPUs (AMD EPYC).", "Together these used 6.2 vCPU-hours.", "These runs were for 6 cuts of its faces together."]}}